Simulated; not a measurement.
{"formula": "Ba2RhGa2", "space_group": "C2/m", "property": "optical response and colour of a metal", "method": {"name": "r²SCAN", "program": "dft", "known_error": "In our tests on 21 metals, its reflectance near 633 nm missed the measured one by 4 percentage points in the median, but by 19 to 28 in copper, TiN and AuAl₂, and in an earlier test by 38 in VN."}, "notes": ["The spectrum is that of independent particles, without local fields or spin–orbit coupling. The free electrons' damping isn't calculated, but taken as 0.1 eV. The transitions between bands are smeared by 0.1 eV, and their lifetimes, which would smooth peaks and dips, are left out.", "A reflectance is a flat surface's at normal incidence, and the colour is that of its mirror reflection in daylight. They and ε are means over polarisations. The film is free-standing and has that mean ε, and the sunlight is AM1.5G. The sphere is far smaller than the wavelength, and a value for a range is a mean over photon energy. The dip is the lowest clear local minimum from 390 to 750 nm, and its place is only rough.", "The lowest plasmon is taken as the first energy at which ε₁ rises through zero with an ε₂ under 2, or under 5 if that zero is sharp. The strongest peak of energy loss can lie far higher. Over 8 eV ε₁ often grazes zero, so the plasmon can be many eV wide, and another zero could have counted. Its energy hasn't been tested against measurement."], "values": {"unscreened_plasma_energy_of_free_electrons_eV": 2.72, "least_unscreened_plasma_energy_over_polarisations_eV": 1.77, "polarisation_of_plasmon_and_onset": "in the direction in which the crystal conducts best", "lowest_plasmon_eV": 10.2, "interband_onset_eV": null, "reflectance_percent": {"450 nm": 51, "550 nm": 51, "633 nm": 55, "650 nm": 55}, "permittivity_at_633_nm": {"ε1": -3.9, "ε2": 15}, "dip_in_reflectance": {"wavelength_nm": 400, "reflectance_percent": 44}, "interband_ε2": {"0.5 eV": 64, "0.75 eV": 40, "1 eV": 27, "1.25 eV": 23, "1.5 eV": 20, "2 eV": 14, "3 eV": 7.9, "5 eV": 3.7}, "plasmonic_quality_−ε1/ε2_at_633_nm": 0.26, "colour_CIELAB": {"L*": 77, "a*": 2, "b*": 2, "C*": 3}, "sunlight_absorbed_by_an_opaque_piece_percent": 44, "daylight_through_a_10_nm_film_percent": 34, "width_of_hyperbolic_range_eV": 0.0, "absorption_of_a_small_sphere_in_water_um2_per_um3": {"400 to 700 nm": 24, "700 to 1350 nm": 6.4}, "mean_interband_ε2_from_800_to_2500_nm": 32}, "structure": {"cell": {"a": 12.779, "b": 4.343, "c": 11.741, "beta": 117.88}, "sites": [["Ba", "4i", 0.0079, 0, 0.1586], ["Ba", "4i", 0.1916, 0, 0.6179], ["Rh", "4i", 0.3025, 0, 0.1637], ["Ga", "4i", 0.2935, 0, 0.9427], ["Ga", "4i", 0.4986, 0, 0.6246]], "relaxed_in": "r²SCAN", "starting_structure": "a calculated one from the Alexandria database"}, "ground_state": {"method": "r²SCAN", "program": "dft", "energy_above_hull_meV_per_atom": 84, "magnetic_order": "none"}, "notes_on_the_results": {"notes": ["The free electrons' plasma energy is 2.72 eV (3.7 along b, 2.3 at 13° from c and 1.8 at 15° from a). The plasmon is given for light polarised in the direction in which the crystal conducts best. That polarisation's ε₁ first rises through zero at 4.71 eV, but with an ε₂ of 3.0 that is too damped to count as a plasmon. With such a loss a zero counts only if its width is under a fifth of its energy, and this one's width is 3.48 eV. The lowest zero that is sharp, or has little loss, is the plasmon at 10.20 eV.", "For light polarised in the direction in which the crystal conducts best, the ε₂ of the transitions between bands is already over 1 at 0.3 eV, the lowest energy that is looked at, so no onset is given. A clear window, in which it stays under 1 just above the plasmon, is looked for only where the plasmon lies under 5 eV.", "At 633 nm, by axis, ε is −8.4 + 16i at 41° from c, −5.0 + 15i along b and 1.8 + 14i at 13° from a. Depending on the polarisation, the reflectance runs from 46 to 62%, a contrast of 15 points by the unrounded values.", "Between 0.5 and 5 eV, a small sphere of it in water absorbs with its most prominent peak at 4.21 eV, where its cross-section for each volume is 97 μm² per μm³ and ε is −3.2 + 4.4i for the polarisation that absorbs most. The sphere's plasmon needs ε₁ near −3.5 and a small ε₂.", "From 0.82 eV to 2.85 eV, ε₁ is negative for one polarisation and positive for another, and that is the widest of several such stretches. But to count as hyperbolic it has to be larger in size than ε₂ in both, and no such range is 0.05 eV wide. Within that stretch it comes nearest at 1.32 eV, where ε is −10 + 20i along b and 5.9 + 16i at 17° from a."]}, "run_times": {"this_property": ["r²SCAN single point with independent-particle optics (10 atoms, 225 k-points, 174 bands, k·p interpolation between the k-points): 67 s on 16 vCPUs (AMD EPYC)."]}}